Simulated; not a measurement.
{"formula": "Na3PaF8", "space_group": "I4/mmm", "property": "infrared spectrum", "method": {"name": "r²SCAN, from the harmonic vibrations at Γ and the Born charges", "program": "dft", "known_error": "In our tests of r²SCAN on 200 measured infrared and Raman lines of 41 crystals, half of the frequencies were within 1.6% and nine in ten within 7%, soft ones worst, but no intensity was compared with a measurement."}, "notes": ["By symmetry, the optical modes are 2A1g + 2B1g + 2B2g + 4Eg, seen in Raman spectra alone; 4A2u + 5Eu, seen in infrared spectra alone; and A1u + A2g + 2B1u + B2u, seen in neither.", "Only a few kinds of bond are examined in naming a mode's motion, so it may also stretch others.", "The lines are at their harmonic, transverse frequencies. Stability away from Γ wasn't calculated. Intensities are areas, averaged over directions and for a mole of the formula as it's written. A relative one has the largest as 100, and is null where symmetry forbids the line. Brackets give the direction of the field that is absorbed. Only the main shares of the kinetic energy are given.", "The values leave out spin–orbit coupling.", "The remaining notes are on the crystal's structure and ground state.", "Few compounds of Pa have been made, so a missing competing phase is likelier than usual.", "Where empty 5f levels set the gap, that in r²SCAN can be far narrower than a hybrid functional's, and we haven't tested it against measurement.", "With spin–orbit coupling a gap in r²SCAN is usually too narrow, so it needn't be nearer the real one than the gap without."], "values": {"infrared_active_lines": 9, "strongest_line_cm-1": 398, "its_intensity_km_per_mol": 903, "total_intensity_km_per_mol": 2636, "highest_polar_longitudinal_frequency_cm-1": 516, "lines": [{"frequency_cm-1": 60, "symmetry": "B1u", "relative_intensity": null, "raman_active": false, "kinetic_energy": "F 100%", "motion": "bends PaF₈ groups"}, {"frequency_cm-1": 63, "symmetry": "A1u", "relative_intensity": null, "raman_active": false, "kinetic_energy": "F 100%", "motion": "bends PaF₈ groups"}, {"frequency_cm-1": 86, "symmetry": "A2g", "relative_intensity": null, "raman_active": false, "kinetic_energy": "F 100%", "motion": "turns PaF₈ groups"}, {"frequency_cm-1": 117, "symmetry": "Eg", "relative_intensity": null, "raman_active": true, "kinetic_energy": "F 96%", "motion": "turns PaF₈ groups"}, {"frequency_cm-1": 144, "symmetry": "A2u (∥ c)", "relative_intensity": 0, "raman_active": false, "kinetic_energy": "Na 84%"}, {"frequency_cm-1": 160, "symmetry": "Eu (⊥ c)", "relative_intensity": 3, "raman_active": false, "kinetic_energy": "Na 84%"}, {"frequency_cm-1": 181, "symmetry": "B1g", "relative_intensity": null, "raman_active": true, "kinetic_energy": "Na 100%"}, {"frequency_cm-1": 183, "symmetry": "Eg", "relative_intensity": null, "raman_active": true, "kinetic_energy": "Na 91%"}, {"frequency_cm-1": 190, "symmetry": "Eu (⊥ c)", "relative_intensity": 37, "raman_active": false, "kinetic_energy": "Na 91%"}, {"frequency_cm-1": 203, "symmetry": "A2u (∥ c)", "relative_intensity": 37, "raman_active": false, "kinetic_energy": "Na 84%, F 15%"}, {"frequency_cm-1": 213, "symmetry": "B2g", "relative_intensity": null, "raman_active": true, "kinetic_energy": "F 100%", "motion": "bends PaF₈ groups"}, {"frequency_cm-1": 237, "symmetry": "Eu (⊥ c)", "relative_intensity": 51, "raman_active": false, "kinetic_energy": "F 73%, Pa 19%", "motion": "bends PaF₈ groups"}, {"frequency_cm-1": 250, "symmetry": "Eg", "relative_intensity": null, "raman_active": true, "kinetic_energy": "F 97%", "motion": "bends PaF₈ groups"}, {"frequency_cm-1": 254, "symmetry": "A2u (∥ c)", "relative_intensity": 14, "raman_active": false, "kinetic_energy": "F 64%, Pa 22%", "motion": "bends PaF₈ groups"}, {"frequency_cm-1": 293, "symmetry": "B1u", "relative_intensity": null, "raman_active": false, "kinetic_energy": "F 100%", "motion": "stretches Pa–F antisymmetrically"}, {"frequency_cm-1": 299, "symmetry": "Eu (⊥ c)", "relative_intensity": 7, "raman_active": false, "kinetic_energy": "F 97%", "motion": "bends PaF₈ groups"}, {"frequency_cm-1": 325, "symmetry": "B2u", "relative_intensity": null, "raman_active": false, "kinetic_energy": "F 100%", "motion": "bends PaF₈ groups"}, {"frequency_cm-1": 341, "symmetry": "B1g", "relative_intensity": null, "raman_active": true, "kinetic_energy": "F 100%", "motion": "bends PaF₈ groups"}, {"frequency_cm-1": 344, "symmetry": "A1g", "relative_intensity": null, "raman_active": true, "kinetic_energy": "F 100%", "motion": "bends PaF₈ groups"}, {"frequency_cm-1": 369, "symmetry": "B2g", "relative_intensity": null, "raman_active": true, "kinetic_energy": "F 100%", "motion": "stretches Pa–F antisymmetrically"}, {"frequency_cm-1": 394, "symmetry": "Eg", "relative_intensity": null, "raman_active": true, "kinetic_energy": "F 98%", "motion": "stretches Pa–F antisymmetrically"}, {"frequency_cm-1": 398, "symmetry": "Eu (⊥ c)", "relative_intensity": 100, "raman_active": false, "kinetic_energy": "F 87%", "motion": "stretches Pa–F antisymmetrically"}, {"frequency_cm-1": 431, "symmetry": "A2u (∥ c)", "relative_intensity": 42, "raman_active": false, "kinetic_energy": "F 86%", "motion": "stretches Pa–F antisymmetrically"}, {"frequency_cm-1": 542, "symmetry": "A1g", "relative_intensity": null, "raman_active": true, "kinetic_energy": "F 100%", "motion": "stretches Pa–F symmetrically"}]}, "structure": {"cell": {"a": 5.423, "c": 10.817}, "sites": [["Na", "2a", 0, 0, 0], ["Na", "4d", 0, 0.5, 0.25], ["Pa", "2b", 0, 0, 0.5], ["F", "16m", 0.2351, 0.2351, 0.3822]], "relaxed_in": "r²SCAN", "starting_structure": "a measured one from the Crystallography Open Database"}, "ground_state": {"method": "r²SCAN", "program": "dft", "energy_above_hull_meV_per_atom": 0, "magnetic_order": "none"}, "notes_on_the_results": {"notes": ["The Born charges, as means over directions and each element's atoms, are 1.13 for Na, 5.23 for Pa and −1.08 for F. A line's dipole needn't follow from the mean Born charges, since their principal values run from 0.76 to 1.32 for Na and from −1.85 to −0.67 for F."]}, "run_times": {"this_property": ["r²SCAN DFPT Γ-point phonons, permittivity and Born charges with their ground state (12 atoms, 75 k-points): 2.0 min on 16 vCPUs (Intel Xeon)."]}}